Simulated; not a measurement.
{"material": "amorphous Si₅₉H₂₉C₁₂ at 2.250 g/cm³", "nominal_atomic_percent": {"C": 12.0, "H": 29.0, "Si": 59.0}, "how_its_cells_were_made": "Learned potentials (NEPs) cooled 6 melts of about 124 atoms (starting temperature 2600 to 3200 K) at 6.2 to 28 K/ps, at the stated density. Of several coolings of each, the amorphous one of lowest energy was annealed by the learned potential PET-MAD. The amorphous ones were 6 from NEP89. VASP, in r²SCAN+rVV10 without spin, then relaxed each glass's atoms at 0 K. Springs hindered gas molecules from forming while it was hot. The density is an input. So fast a quench leaves far more dangling bonds than a real film has, and the composition may really crystallise or unmix.", "caution": "Some of these results are doubtful; see the notes after them.", "remarks": ["Some of these results are doubtful; see the notes after them."], "cell": "Number 5 of 6. One cell's values scatter about the glass's.", "atoms_in_the_cell": {"C": 15, "H": 36, "Si": 74}, "structure": {"method": "A learned potential's quench, last relaxed in r²SCAN+rVV10 by our DFT code.", "cubic_cell_side_angstrom": 11.92, "positions_angstrom": {"C": [[3.97, 1.49, 4.79], [6.93, 11.06, 6.08], [5.39, 4.47, 3.66], [9.13, 11.27, 0.42], [5.9, 0.33, 11.91], [3.93, 2.56, 5.9], [6.39, 0.01, 7.26], [8.43, 11.26, 5.89], [5.91, 10.48, 1.86], [7.53, 1.68, 3.68], [11.15, 10.67, 3.08], [3.75, 0.01, 5.09], [7.27, 2.44, 2.39], [5.44, 11.84, 1.39], [10.48, 0.09, 3.22]], "H": [[6.08, 0.98, 6.88], [0.26, 10.7, 3.46], [3.75, 2.13, 11.89], [5.86, 10.41, 2.95], [8.99, 10.25, 0.76], [7.23, 0.22, 7.94], [9.46, 0.05, 2.83], [5.76, 0.66, 2.11], [6.94, 10.3, 1.56], [7.01, 2.15, 4.52], [10.15, 11.57, 0.65], [4.35, 11.86, 1.43], [4.57, 11.51, 5.66], [8.47, 11.92, 1.0], [7.2, 0.64, 3.62], [3.73, 11.4, 4.13], [6.42, 11.35, 5.16], [5.47, 2.51, 8.26], [8.84, 10.6, 5.12], [8.67, 0.36, 5.61], [11.2, 10.35, 2.03], [8.97, 11.05, 6.82], [8.59, 1.68, 3.92], [5.36, 1.21, 11.57], [7.71, 1.84, 6.49], [10.62, 9.89, 3.63], [3.1, 10.02, 2.6], [5.31, 9.66, 1.47], [8.32, 10.06, 3.03], [7.91, 3.33, 2.35], [10.4, 0.35, 4.28], [4.94, 1.58, 4.27], [6.95, 0.62, 0.0], [7.53, 1.86, 1.5], [3.22, 1.76, 4.03], [4.73, 2.43, 6.62]], "Si": [[9.12, 5.41, 4.02], [4.55, 7.68, 11.36], [8.82, 11.57, 10.48], [7.24, 4.95, 6.67], [11.54, 7.59, 9.66], [1.7, 0.74, 1.59], [5.72, 7.67, 9.33], [10.83, 2.36, 0.24], [2.06, 9.89, 9.77], [0.61, 0.91, 11.46], [0.67, 1.36, 6.0], [1.83, 7.66, 9.07], [2.67, 4.59, 1.79], [5.56, 3.22, 2.23], [0.94, 6.21, 4.17], [9.93, 2.55, 8.64], [10.75, 5.52, 10.27], [11.12, 8.7, 11.63], [2.71, 8.07, 6.98], [9.71, 5.62, 1.79], [11.64, 4.08, 8.79], [2.85, 6.31, 10.65], [6.83, 5.47, 4.45], [0.86, 8.23, 1.41], [10.58, 11.03, 9.04], [10.72, 5.24, 7.03], [5.57, 10.89, 10.64], [0.42, 6.6, 6.32], [11.46, 1.48, 2.39], [2.16, 11.53, 6.02], [5.86, 6.54, 0.96], [5.53, 5.78, 7.97], [0.04, 2.77, 4.25], [11.26, 8.63, 6.07], [3.98, 6.15, 6.27], [2.24, 2.95, 6.74], [8.14, 8.6, 3.22], [3.66, 9.82, 11.44], [10.13, 3.8, 5.31], [8.05, 7.22, 1.34], [2.28, 10.32, 1.37], [1.38, 6.03, 0.57], [6.58, 9.2, 6.38], [7.35, 3.87, 10.6], [8.07, 8.55, 8.01], [2.09, 8.15, 3.58], [1.41, 1.24, 9.33], [4.73, 9.05, 7.74], [8.51, 5.91, 10.08], [8.93, 2.07, 10.66], [7.45, 9.55, 10.1], [1.89, 4.19, 3.93], [8.54, 3.0, 6.82], [2.73, 11.58, 8.3], [4.02, 4.2, 4.96], [5.64, 4.37, 0.2], [2.04, 5.26, 7.4], [4.48, 5.81, 2.66], [10.38, 8.94, 8.15], [8.79, 8.03, 11.27], [8.72, 6.3, 7.8], [11.31, 4.69, 0.39], [5.56, 3.74, 9.09], [2.01, 3.43, 9.09], [3.4, 2.42, 1.4], [6.4, 7.84, 4.51], [4.16, 7.47, 4.22], [0.08, 10.66, 10.79], [3.78, 4.2, 10.52], [5.02, 11.27, 8.42], [9.85, 7.67, 4.45], [11.43, 0.95, 7.97], [1.45, 9.4, 5.47], [11.26, 7.07, 2.75]]}}, "density": {"method": "It's an input.", "g_per_cm3": 2.25}, "pressure": {"method": "The static pressure at that density, in r²SCAN+rVV10 by our DFT code.", "known_error": "It was within 1.5 GPa of VASP's in 19 films. It depends on the quench, and isn't a prediction of a deposited film's stress.", "gpa": 4.7}, "thermal_conductivity": {"method": "Calculated by the harmonic theory of Allen and Feldman, in r²SCAN+rVV10 without spin, by our plane-wave PAW DFT code. That relaxed the cell's atoms again at its volume, to 0.003 eV/Å, and found its force constants by perturbation theory, at 500 eV and the k-point (¼, ¼, ¼). They were interpolated to 4×4×4 wavevectors. The long-ranged forces of the Born charges are left out in this cell, where the filled and empty levels at that k-point, which may be a defect's, lie within 0.5 eV, and the levels there are smeared by 0.05 eV. A mode's diffusivity sums its couplings to the others by the heat flux, and we gave that sum's delta function a Gaussian's standard deviation of 1.2 meV, which is four spacings of the lower half of the modes. The modes have Bose–Einstein statistics, and the structure is frozen at every temperature. Anharmonicity, the long free paths of sound waves, any electrons' heat and a film's interfaces are left out.", "known_error": "It failed its check, and can read far too low. For 17 films of silicon nitride, silicon and carbon at room temperature, it gave a median 0.7 of the measured value, and 0.4 to 1.0 for eight in ten. It told them apart no better than one constant does. Hydrogenated silicon came out at a third of the measured value, and a bulk diamond-like carbon at under a tenth. Three carbon films read 0.8 to 1.5 at room temperature, and 0.4 to 0.9 at 100 K.", "at_300_k_w_per_m_k": 0.612, "along_x_y_and_z_at_300_k_w_per_m_k": [0.655, 0.601, 0.58], "by_temperature_w_per_m_k": {"100 K": 0.376, "150 K": 0.487, "200 K": 0.551, "250 K": 0.588, "300 K": 0.612, "400 K": 0.639, "500 K": 0.652, "600 K": 0.66}}, "notes_on_the_results": {"caution": ["Some or all of this glass's cells have partly unmixed, into domains about as wide as a cell. So the values can depend on the cell's size, and needn't be a uniform glass's."], "remarks": ["The cells together hold free molecules, which a real film might lose: 1 C3H8, 2 CH4."]}, "run_times": ["r²SCAN+rVV10 relaxation, perturbation theory and Allen–Feldman sums in our DFT code (125 atoms): 1,424 s on 16 vCPUs (AMD EPYC)."]}